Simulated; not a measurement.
{"formula": "CsMg4BiSb2", "space_group": "P4/mmm", "property": "refractive index and optical absorption", "method": {"name": "r²SCAN+rVV10 by independent particles, moved to HSE06's gap, without excitons, local fields, phonons or spin–orbit coupling", "program": "dft", "known_error": "In our tests on 54 crystals with direct gaps over 1.2 eV, it missed the refractive index measured below the gap by 3% on average, while Abbe numbers were about a quarter too high, and absorption near the edge was often only half the measured."}, "notes": ["If p, d or f levels of Bi and Sb form a band edge, spin–orbit coupling mixes them, which can brighten a weak or forbidden transition, though not one that parity forbids, and can shrink the spread between polarisations.", "The onsets share the error of HSE06's gap. In our tests on 56 compounds of Tl, Pb or Bi, HSE06 without spin–orbit coupling missed the measured gap by 0.5 eV on average, and was usually too wide.", "The remaining notes are on the crystal's structure and ground state.", "Without spin–orbit coupling, the gap in r²SCAN+rVV10 of a compound of Pb, Bi or Po can be far wider than the real one, as it is in PbTe and Bi₂Te₃.", "With spin–orbit coupling a gap in r²SCAN+rVV10 is usually too narrow, so it needn't be nearer the real one than the gap without."], "caution": "Some of these results are doubtful; see the notes after them.", "structure": {"cell": {"a": 4.75, "c": 11.461}, "sites": [["Cs", "1a", 0, 0, 0], ["Mg", "4i", 0, 0.5, 0.337], ["Bi", "1b", 0, 0, 0.5], ["Sb", "2h", 0.5, 0.5, 0.2042]], "relaxed_in": "r²SCAN+rVV10", "starting_structure": "a calculated one from the Alexandria database"}, "values": {"refractive_index_at_long_wavelengths": 2.94, "electronic_permittivity": 8.64, "refractive_index_at_589_nm": 3.57, "refractive_index_at_589_nm_by_polarisation": {"across c": 3.56, "along c": 3.57}, "birefringence_at_long_wavelengths": 0.01, "birefringence_at_589_nm": 0.009, "abbe_number": null, "onset_of_direct_absorption_at_1_per_μm_eV": 2.08, "onset_above_band_gap_eV": 0.91, "onset_of_direct_absorption_at_10_per_μm_eV": 2.59, "direct_absorption_at_589_nm_per_μm": 1.2, "efficiency_of_an_ideal_solar_cell_0.5_μm_thick_by_direct_absorption_percent": 12.4}, "ground_state": {"method": "r²SCAN+rVV10", "program": "dft", "energy_above_hull_meV_per_atom": 16, "magnetic_order": "none"}, "notes_on_the_results": {"notes": ["Every transition is moved up by 0.20 eV, which makes the least direct gap 1.57 eV, as in HSE06. The band gap in HSE06 is 1.17 eV, and without phonons nothing is absorbed between the two.", "The transition across r²SCAN+rVV10's least direct gap, at Γ, is weak: its Kane energy 2|p|²/m is 0.17 eV, as a mean over polarisations (0.00 across c and 0.50 along c). The first transition at that point whose mean Kane energy is 1 eV or more lies 0.46 eV higher.", "Direct absorption that is under 1 per μm, but can still matter in a thick piece, begins at the least direct gap of 1.57 eV.", "Some polarisation reaches 1 per μm at 2.02 eV, and at 2.13 eV all of them do, a spread of 0.10 eV. By axis, it is first reached at 2.13 eV across c and 2.02 eV along c.", "Up to 9 eV, the mean ε₂, smoothed by 0.1 eV, has a peak of 23 at 3.6 eV.", "Light of 589 nm lies above the direct gap, so the index there is the real part of a complex one, which we haven't tested and which can change fast with the wavelength. The mean index rises by 0.6417 from 656 to 486 nm, for an Abbe number of 4.0, which doesn't count, since the crystal absorbs at or near those wavelengths.", "Sunlight (AM1.5G) offers 41.3 mA/cm² above the band gap of 1.17 eV, of which a film 500 nm thick on a mirror, with no reflection at its front, absorbs 15.7 by direct transitions. With only the radiative loss of a perfect absorber with that gap, a film's efficiency would be 12.4%. With so indirect a gap a real film also absorbs with a phonon's help, as silicon does, and could be far more efficient.", "Spin–orbit coupling, which is left out, narrows the least direct gap by 0.32 eV, and may move the onsets by as much. The absorption at 589 nm could then be much stronger. A solar cell's efficiency could be far from this one."]}, "run_times": {"this_property": ["HSE06 single point with band energies (8 atoms, 64 k-points, bands at 2 k-points): 28 s on 16 vCPUs (Intel Xeon).", "r²SCAN+rVV10 single point with independent-particle optics (8 atoms, 128 k-points, 93 bands, k·p interpolation between the k-points): 65 s on 4 vCPUs (Intel Xeon).", "r²SCAN+rVV10 single point with independent-particle optics (8 atoms, 128 k-points, 1 k-point for the optics, 14 empty bands): 23 s on 4 vCPUs (Intel Xeon).", "Together these used 13 vCPU-minutes."]}}